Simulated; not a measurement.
{"formula": "MoSeS", "space_group": "R3m", "property": "band gap under pressure", "method": {"name": "r²SCAN+rVV10, from cells of slightly less and more volume with the shape and atoms relaxed, at 0 K", "program": "dft", "known_error": "In our tests of r²SCAN on nine mostly stiff crystals without moments, the gap's dE/d ln V was on average 1.0 eV from the measured one and its dE/dP 7 meV per GPa, though a soft crystal's error per GPa can be many times that."}, "notes": ["Its molecules, chains or layers are only weakly bound to one another, so the modulus, and any slope per GPa, is rough."], "caution": "Some of these results are doubtful; see the notes after them.", "structure": {"cell": {"a": 3.241, "c": 19.07}, "sites": [["Mo", "3a", 0, 0, 0], ["Se", "3a", 0, 0, 0.2447], ["S", "3a", 0, 0, 0.4131]], "relaxed_in": "r²SCAN+rVV10", "starting_structure": "a calculated one from the Open Quantum Materials Database"}, "values": {"gap_slope_with_pressure_meV_per_GPa": -91.5, "gap_slope_with_log_volume_eV": 3.6, "least_direct_gap_slope_with_log_volume_eV": -0.79, "hydrostatic_bulk_modulus_GPa": 39.4}, "ground_state": {"method": "r²SCAN+rVV10", "program": "dft", "energy_above_hull_meV_per_atom": 7, "band_gap_eV": 0.94, "magnetic_order": "none"}, "notes_on_the_results": {"notes": ["With 2% less and more volume (steps of 0.02 in ln V), and the shape and atoms relaxed, the pressure changes by +0.90 and −0.68 GPa, which is a bulk modulus of 39.4 GPa. Each 1% of volume changes a by 0.10% and c by 0.80%.", "The r²SCAN+rVV10 gap changes by −74 meV when squeezed and by +70 meV when stretched, so dE/d ln V is 3.60 eV and dE/dP is −91.5 meV per GPa.", "The least direct gap changes by +15 meV when squeezed and by −17 meV when stretched, so its dE/d ln V is −0.79 eV and its dE/dP is 20.0 meV per GPa.", "A slope of under 1 eV in the volume is within the method's error, so even its sign is unsure.", "The remaining notes are on the crystal's structure and ground state.", "At its size, the gap in r²SCAN+rVV10 is typically 20 to 40% too narrow, by our tests, and can be under half the real one."]}, "run_times": {"this_property": ["r²SCAN+rVV10 relaxation in a fixed cell, 5 runs (3 atoms, 722 k-points): from 5 s (1 step) to 10 s (4 steps) on 4 vCPUs (AMD EPYC), summing to 40 s.", "r²SCAN+rVV10 single point with band energies, 3 runs (3 atoms, bands at 62 k-points): from 4 s (196 k-points) to 5 s (400 k-points) on 4 vCPUs (AMD EPYC), summing to 13 s.", "Together these used 3.5 vCPU-minutes."]}}